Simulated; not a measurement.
{"material": "Fm-3m ThGe(100) on Pm-3m ThTe(100)", "family": "joints between two conductors", "design": {"substrate": "ThTe", "film": "ThGe", "fit": 1}, "method": "One abrupt interface between two stoichiometric slabs in vacuum, at 0 K, with the film strained to the substrate. Indices are on the axes of each space group's standard setting. Each crystal was relaxed beforehand in r²SCAN+rVV10 in VASP. The learned potential PET-MAD ranked its faces and endings, and with D3 chose the arrangement, and but for magnetic metals and some other magnets set the film's thinning and inner displacements and each slab's far face, which DFT holds as they are. r²SCAN+rVV10 in our DFT code (PAW, 480 eV, dipole correction) relaxed up to 6 Å on each side of the interface, and the same atoms of each slab alone, for up to three pairs of endings. The values are those of the pair with the highest work of separation less the cost of its two cuts, which is the potential's less what the bare slabs gain in DFT.", "check_against_measurements": {"summary": "The works were compared with published values for 30 pairs. The 6 pairs of solid elements, whose values rest on estimated surface energies, were 0.27 J/m² off (root mean square), but the 24 of a metal on a carbide, nitride or boride, mostly measured as liquid drops and then raised by 28% (the median by which the solid metals' calculated surface energies exceed their liquids' measured surface tensions), were 1.3 J/m² too high on average, and their differences hardly beat predicting none (1.15 against 1.26 J/m²). The work functions of 41 faces, nearly all of elements, were 0.31 eV off, and 0.11 eV too low on average. Works between other compounds, and the distance, are unchecked. About a fifth of the library was added after this comparison: most of its magnets, ordered alloys and semimetals, every crystal of over 24 atoms, and those with Pr, Nd or a noble gas.", "properties": {"work of separation": {"bar": "missed, with an error in a change of 1.18 J/m², against a bar of 0.45 and 1.44 for predicting no change", "least_change_taken_as_resolved": "1.45 J/m²"}, "contact potential": {"bar": "missed, with an error in a change of 0.41 eV, against a bar of 0.30 and 0.82 for predicting no change", "least_change_taken_as_resolved": "0.45 eV"}}}, "warnings": ["Nothing tests how far the two crystals would react in time, or whether this interface could be grown. Other faces, endings or oxygen contents can give very different values."], "substrate": {"formula": "ThTe", "space_group": "Pm-3m", "lattice_lengths_A": [3.852, 3.852, 3.852], "face": "(100)", "cells_in_the_ending": 1, "outer_planes_before_relaxing": "Th, Te at 1.9 Å", "on_the_relaxed_bare_face": "each element's outermost atom lies at a depth of 0.0 Å for Th and 1.8 Å for Te", "bare_work_function_eV": 3.96}, "film": {"formula": "ThGe", "space_group": "Fm-3m", "lattice_lengths_A": [6.074, 6.074, 6.074], "face": "(100)", "cells_in_the_ending": 1, "outer_planes_before_relaxing": "ThGe, ThGe at 3.0 Å", "on_the_relaxed_bare_face": "each element's outermost atom lies at a depth of 0.0 Å for Ge and 0.1 Å for Th", "note": "The lattice lengths are the unstrained crystal's, and the bare levels the strained film's.", "bare_work_function_eV": 3.84}, "fit": "4 cells of ThGe(100) on 5 of ThTe(100), with [01-1] along [012], in 74.2 Å² and 62 atoms; the film is strained by +0.3% and +0.3% in the plane and +0.1% along its normal", "values": {"work_of_separation_J_per_m2": 2.45, "shortest_distance_across_A": 2.86, "contact_potential_eV": -0.12}, "standard_errors": {}, "definitions": {"work_of_separation_J_per_m2": "The energy to part the interface into two relaxed slabs, with the film still strained.", "shortest_distance_across_A": "The shortest distance between an atom of the substrate and one of the film.", "contact_potential_eV": "The film's work function less the substrate's, on the bare faces that join."}, "search": ["the learned potential PET-MAD, with D3's dispersion, relaxed 32 placings of 2 pairs of endings, and has a work of separation of 2.44 J/m² for this one", "ThTe ends, before relaxing and in one cell of its face, in Th, Te at 1.9 Å", "ThGe ends, before relaxing and in one cell of its face, in ThGe, ThGe at 3.0 Å"], "other_endings": [], "bonding": "shortest distance across 2.86 Å (Ge–Th, the film's atom first); contacts within 1.17 times their covalent radii and 0.7 Å of both atoms' shortest: Ge–Th 12.1 per nm² at 2.86–3.36 Å, Th–Th 5.4 per nm² at 3.23 Å", "structure": {"cell_A": [[3.852, 7.704, 0.0], [-7.704, 3.852, 0.0], [0.0, 0.0, 34.56]], "symbols": "Te Th Te Th Te Th Te Th Te Th Te Th Te Th Te Th Te Th Te Th Te Th Te Th Te Th Te Th Te Th Th Ge Th Ge Th Ge Th Ge Th Ge Th Ge Th Ge Th Ge Th Ge Th Ge Th Ge Th Ge Th Ge Th Ge Th Ge Th Ge", "substrate_atoms": 30, "positions_from_the_learned_potential_A": [[-1.93, 5.78, 6.64], [-3.85, 3.85, 8.36], [-1.92, 5.78, 10.41], [-3.85, 3.84, 12.32], [-1.93, 5.77, 14.14], [-3.69, 3.8, 16.09], [-1.93, 9.63, 6.64], [-3.85, 7.7, 8.36], [-1.92, 9.63, 10.41], [-3.87, 7.7, 12.32], [-1.95, 9.64, 14.24], [-3.9, 7.54, 16.1], [-5.78, 5.78, 6.64], [3.85, 7.7, 8.36], [-5.78, 5.78, 10.41], [0.0, 0.0, 12.3], [-5.79, 5.75, 14.24], [-3.85, 11.55, 16.05], [1.92, 5.78, 6.64], [-0.0, 3.85, 8.36], [1.93, 5.78, 10.41], [0.01, 3.85, 12.32], [1.94, 5.8, 14.24], [0.04, 4.01, 16.09], [-1.93, 1.93, 6.64], [-0.0, 7.7, 8.36], [-1.92, 1.93, 10.41], [-0.0, 7.72, 12.32], [-1.9, 1.91, 14.24], [-0.16, 7.74, 16.09], [-3.85, 11.54, 27.75], [0.96, 6.73, 27.92], [0.96, 6.73, 24.81], [3.85, 7.7, 24.82], [-3.85, 11.55, 21.86], [0.93, 6.72, 21.82], [1.01, 6.72, 18.92], [3.84, 7.7, 18.91], [-5.78, 7.69, 27.75], [-0.97, 2.88, 27.92], [-0.96, 2.88, 24.81], [1.92, 3.85, 24.82], [1.92, 3.85, 21.79], [-0.99, 2.91, 21.82], [-0.99, 2.83, 18.92], [1.92, 3.85, 18.53], [-0.0, 9.62, 27.75], [-2.89, 8.66, 27.92], [-2.89, 8.66, 24.81], [-0.01, 9.62, 24.82], [-0.0, 9.62, 21.79], [-2.88, 8.64, 21.81], [-2.88, 8.72, 18.91], [-0.01, 9.63, 18.52], [-1.93, 5.77, 27.75], [-4.82, 4.8, 27.92], [-4.81, 4.81, 24.81], [-1.93, 5.77, 24.82], [-1.93, 5.77, 21.85], [-4.8, 4.83, 21.81], [-4.88, 4.83, 18.92], [-1.93, 5.77, 18.03]], "relaxed_positions_A": [[-1.93, 5.78, 6.64], [-3.85, 3.85, 8.36], [-1.92, 5.78, 10.41], [-3.85, 3.85, 12.31], [-1.93, 5.78, 14.18], [-3.75, 3.81, 16.11], [-1.93, 9.63, 6.64], [-3.85, 7.7, 8.36], [-1.92, 9.63, 10.41], [-3.86, 7.71, 12.31], [-1.93, 9.65, 14.22], [-3.9, 7.61, 16.11], [-5.78, 5.78, 6.64], [3.85, 7.7, 8.36], [-5.78, 5.78, 10.41], [0.0, 0.0, 12.28], [-5.8, 5.77, 14.22], [-3.85, 11.56, 16.11], [1.92, 5.78, 6.64], [-0.0, 3.85, 8.36], [1.93, 5.78, 10.41], [0.01, 3.85, 12.31], [1.95, 5.79, 14.22], [0.04, 3.95, 16.11], [-1.93, 1.93, 6.64], [-0.0, 7.7, 8.36], [-1.92, 1.93, 10.41], [0.0, 7.71, 12.31], [-1.92, 1.91, 14.22], [-0.1, 7.75, 16.11], [-3.85, 11.55, 27.81], [0.96, 6.74, 27.98], [0.96, 6.74, 24.87], [3.85, 7.7, 24.88], [-3.85, 11.55, 21.91], [0.94, 6.73, 21.87], [1.01, 6.72, 18.96], [3.85, 7.7, 18.97], [-5.78, 7.7, 27.81], [-0.97, 2.89, 27.98], [-0.96, 2.89, 24.87], [1.92, 3.85, 24.88], [1.92, 3.85, 21.83], [-0.98, 2.9, 21.87], [-0.98, 2.84, 18.96], [1.92, 3.85, 18.58], [-0.0, 9.62, 27.81], [-2.89, 8.66, 27.98], [-2.89, 8.66, 24.87], [-0.01, 9.63, 24.88], [-0.0, 9.63, 21.83], [-2.88, 8.65, 21.87], [-2.87, 8.71, 18.96], [-0.0, 9.63, 18.58], [-1.93, 5.77, 27.81], [-4.82, 4.81, 27.98], [-4.82, 4.81, 24.87], [-1.93, 5.78, 24.88], [-1.93, 5.78, 21.86], [-4.8, 4.83, 21.87], [-4.87, 4.83, 18.96], [-1.93, 5.78, 18.13]], "largest_force_eV_per_A": 0.04}, "run_times": ["structure search with the learned potential PET-MAD and D3 (62 atoms): 97 s on 16 vCPUs (AMD EPYC).", "r²SCAN+rVV10 relaxation of a slab in our DFT code, 3 runs (30 to 62 atoms): 46 to 160 s each on 16 vCPUs (Intel Xeon).", "r²SCAN+rVV10 single point of a slab in our DFT code, 2 runs (32 to 62 atoms): 47 to 99 s each on 16 vCPUs (AMD EPYC, Intel Xeon).", "r²SCAN+rVV10 single point of a slab in our DFT code (30 atoms): 162 s on 16 vCPUs (Intel Xeon)."]}